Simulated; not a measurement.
{"formula": "Eu", "space_group": "P6_3/mmc", "property": "magnetic ground state among collinear orders", "method": {"name": "r²SCAN", "program": "dft", "known_error": "On compounds whose moments are Eu's in our tests, it told rightly whether a magnet has a net moment or is an antiferromagnet in 40 of 65, gave a net moment to 25 of the 51 antiferromagnets, and gave moments to all 6 that have no magnetic order. Its competing phases and elements may have used any of our builds. Put on one zero, their energies agreed within 0.13 meV per atom in nine of ten, but about one magnetic run in fifty ended in another state."}, "notes": ["The moments are spins alone, and a site's is that within a sphere whose radius is about 0.4 of its atom's shortest bond.", "r²SCAN puts Eu's filled 4f levels too high, which narrows the gap of a compound of divalent Eu or closes it, and its volume can be 5% too small.", "r²SCAN can choose the wrong magnetic order in a metal."], "caution": "Some of these results are doubtful; see the notes after them.", "structure": {"cell": {"a": 3.943, "c": 6.345}, "sites": [["Eu", "2c", "1/3", "2/3", 0.25]], "relaxed_in": "r²SCAN", "starting_structure": "a calculated one from the Materials Project"}, "values": {"magnetic_order": "antiferromagnetic", "kind_of_order_is_decided_in_this_method": true, "net_moment_μB_per_formula_unit": 0.0, "site_moments_μB": {"Eu": [7.36, -7.36]}, "list_of_orders": [{"order": "parallel spins", "energy_meV_per_magnetic_atom": 0}, {"order": "the ground state's order (spins opposed in half of the Eu–Eu pairs at 3.89 Å and none at 3.98 Å)", "energy_meV_per_magnetic_atom": 6.7}, {"order": "spins opposed in 1/3 of the Eu–Eu pairs at 3.89 Å and 2/3 at 3.98 Å", "energy_meV_per_magnetic_atom": 61}, {"order": "spins opposed in all of the Eu–Eu pairs at 3.89 Å and none at 3.98 Å", "energy_meV_per_magnetic_atom": 87}]}, "ground_state": {"method": "r²SCAN", "program": "dft", "energy_above_hull_meV_per_atom": 7}, "notes_on_the_results": {"notes": ["By their coarse meshes of k-points, the list's energies can be several meV off.", "The crystal's relaxation began in space group Cmcm with 2 atoms in the primitive cell, and ended within 0.03 Å of the higher symmetry of space group P6_3/mmc.", "Spins are opposed in half of the Eu–Eu pairs at 3.90 Å and in none at 3.94 Å. The spins form (001) layers 3.2 Å apart, two up and two down.", "This is the lowest state found from six collinear starts. The list's distances and energies, per Eu, are from rougher runs with fewer k-points, on the structure relaxed from parallel spins. With the two compared states relaxed and with the full k-points, this state lies 6.9 meV per Eu below parallel spins. The list leaves out further states, from +106 up.", "In its magnetic order, a distortion shifts atoms by up to 0.08 Å, which is averaged out in the structure that is given.", "r²SCAN puts another form of this element lower, and its energy above the hull is measured from that."]}}